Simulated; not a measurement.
{"formula": "MgRuSi4", "space_group": "I4/mcm", "property": "electric field gradients and quadrupole couplings", "method": {"name": "r²SCAN", "program": "dft", "known_error": "In our tests on 74 crystals, 83 quadrupole couplings of various elements lay typically 10% from the measured ones, and within 25% four times in five, though small ones can be far off."}, "notes": ["The gradients are for atoms at rest. Vzz is the tensor's principal value of largest size. A coupling is the size of eQVzz/h, for the isotope's tabulated quadrupole moment Q (Stone, IAEA, INDC(NDS)-0833, 2021)."], "caution": "Some of these results are doubtful; see the notes after them.", "values": {"sites": {"Mg": {"Vzz_1e21_V_per_m2": -2.78, "asymmetry": 0.0, "Vzz_axis": "along c (towards a neighbouring Ru)", "isotope": "25Mg", "quadrupole_coupling_size_MHz": 13.4, "highest_NQR_line_MHz": 4.01}, "Ru": {"Vzz_1e21_V_per_m2": 2.06, "asymmetry": 0.0, "isotope": "101Ru", "quadrupole_coupling_size_MHz": 22.9, "highest_NQR_line_MHz": 6.88}, "Si": {"Vzz_1e21_V_per_m2": 2.19, "asymmetry": 0.53}}}, "structure": {"cell": {"a": 5.971, "c": 10.435}, "sites": [["Mg", "4c", 0, 0, 0], ["Ru", "4a", 0, 0, 0.25], ["Si", "16l", 0.1421, 0.6421, 0.151]], "relaxed_in": "r²SCAN", "starting_structure": "a calculated one from the Alexandria database"}, "ground_state": {"method": "r²SCAN", "program": "dft", "energy_above_hull_meV_per_atom": 135, "magnetic_order": "none"}, "notes_on_the_results": {"notes": ["At Ru and Si, a coarser mesh of k-points may change the gradient by up to a quarter, or by 0.04 × 10²¹ V/m² where it is small."]}, "run_times": {"this_property": ["r²SCAN single point with electric field gradients (12 atoms, 972 k-points): 8 s on 16 vCPUs (Intel Xeon).", "r²SCAN single point with electric field gradients (12 atoms, 600 k-points): 11 s on 4 vCPUs (AMD EPYC).", "Together these used 2.9 vCPU-minutes."]}}